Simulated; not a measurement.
{"formula": "Pd5Cu4Ga", "space_group": "P4/mmm", "property": "optical response and colour of a metal", "method": {"name": "r²SCAN", "program": "dft", "known_error": "In our tests on 21 metals, its reflectance near 633 nm missed the measured one by 4 percentage points in the median, but by 19 to 28 in copper, TiN and AuAl₂, and in an earlier test by 38 in VN."}, "notes": ["The spectrum is that of independent particles, without local fields or spin–orbit coupling. The free electrons' damping isn't calculated, but taken as 0.1 eV. The transitions between bands are smeared by 0.1 eV, and their lifetimes, which would smooth peaks and dips, are left out.", "A reflectance is a flat surface's at normal incidence, and the colour is that of its mirror reflection in daylight. They and ε are means over polarisations. The film is free-standing and has that mean ε, and the sunlight is AM1.5G. The sphere is far smaller than the wavelength, and a value for a range is a mean over photon energy.", "r²SCAN puts the filled d bands of Cu too high, so any transitions from them begin too low, in a true metal by some tenths of an eV.", "The lowest plasmon is taken as the first energy at which ε₁ rises through zero with an ε₂ under 2, or under 5 if that zero is sharp."], "structure": {"cell": {"a": 3.022, "c": 14.682}, "sites": [["Pd", "1a", 0, 0, 0], ["Pd", "2g", 0, 0, 0.1988], ["Pd", "2g", 0, 0, 0.4005], ["Cu", "2h", 0.5, 0.5, 0.0988], ["Cu", "2h", 0.5, 0.5, 0.2952], ["Ga", "1d", 0.5, 0.5, 0.5]], "relaxed_in": "r²SCAN", "starting_structure": "a calculated one from the Alexandria database"}, "values": {"unscreened_plasma_energy_of_free_electrons_eV": 5.14, "least_unscreened_plasma_energy_over_polarisations_eV": 4.9, "polarisation_of_plasmon_and_onset": "none, as they are those of the mean ε", "lowest_plasmon_eV": null, "interband_onset_eV": null, "reflectance_percent": {"450 nm": 55, "550 nm": 61, "633 nm": 65, "650 nm": 66}, "permittivity_at_633_nm": {"ε1": -9.9, "ε2": 17}, "interband_ε2": {"0.5 eV": 61, "0.75 eV": 40, "1 eV": 32, "1.25 eV": 33, "1.5 eV": 32, "2 eV": 16, "3 eV": 9.2, "5 eV": 5.0}, "plasmonic_quality_−ε1/ε2_at_633_nm": 0.58, "colour_CIELAB": {"L*": 82, "a*": 1, "b*": 6, "C*": 6}, "sunlight_absorbed_by_an_opaque_piece_percent": 35, "daylight_through_a_10_nm_film_percent": 28, "width_of_hyperbolic_range_eV": 0.0, "absorption_of_a_small_sphere_in_water_um2_per_um3": {"400 to 700 nm": 21, "700 to 1350 nm": 4.3}, "mean_interband_ε2_from_800_to_2500_nm": 37}, "ground_state": {"method": "r²SCAN", "program": "dft", "energy_above_hull_meV_per_atom": 43, "magnetic_order": "none"}, "notes_on_the_results": {"notes": ["The free electrons' plasma energy is 5.14 eV (5.3 across c and 4.9 along c). The mean ε₁ first rises through zero at 4.82 eV, but with an ε₂ of 4.9 that is too damped to count as a plasmon. With such a loss a zero counts only if its width is under a fifth of its energy, and this one's width is 3.04 eV. The mean ε has no plasmon up to 24 eV.", "The mean ε₂ of the transitions between bands is already over 1 at 0.3 eV, the lowest energy that is looked at, so no onset is given.", "The absorption of a small sphere of it in water has no strong, clear peak between 0.5 and 5 eV, but rises to 64 μm² per μm³ by 5 eV. The sphere's plasmon needs ε₁ near −3.5 and a small ε₂.", "From 6.85 eV to 7.31 eV, ε₁ is negative for one polarisation and positive for another, and that is the widest of several such stretches. But to count as hyperbolic it has to be larger in size than ε₂ in both, and no such range is 0.05 eV wide. Within that stretch it comes nearest at 7.00 eV, where ε is 0.40 + 3.9i across c and −0.13 + 4.0i along c."]}, "run_times": {"this_property": ["r²SCAN single point with independent-particle optics (10 atoms, 400 k-points, 159 bands, k·p interpolation between the k-points): 2.2 min on 4 vCPUs (AMD EPYC)."]}}